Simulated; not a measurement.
{"formula": "CoNb2S6", "space_group": "P-1", "property": "band gap", "method": {"name": "HSE06, without phonons or spin–orbit coupling", "program": "dft", "known_error": "In our tests on 44 magnetic insulators of 3d metals, HSE06 missed the measured gap, mostly an edge of absorption, by 0.7 eV on average, and was usually too wide."}, "notes": ["Whether the gap is direct is judged in the zone of the magnetic cell, which is twice as large as the crystal's primitive cell and folds its bands.", "HSE06 can open a false gap in a magnetic chalcogenide, pnictide or intermetallic compound of V, Cr, Fe, Co or Ni that is really a metal, or make a real gap far too wide: in one of our tests three times the measured one.", "The remaining notes are on the crystal's structure and ground state.", "r²SCAN+rVV10 can give a metal moments that are too large, or that the real one lacks, and can choose the wrong order."], "caution": "The crystal's structure or ground state is in some doubt; see the notes after the results.", "structure": {"cell": {"a": 6.145, "b": 6.546, "c": 9.079, "alpha": 101.74, "beta": 95.41, "gamma": 104.41}, "sites": [["Co", "2i", 0.0012, 0.2681, 0.4995], ["Nb", "2i", 0.0802, 0.4533, 0.2092], ["Nb", "2i", 0.0807, 0.9541, 0.2096], ["S", "2i", 0.2103, 0.3484, 0.7247], ["S", "2i", 0.21, 0.8474, 0.7279], ["S", "2i", 0.2218, 0.6878, 0.037], ["S", "2i", 0.2242, 0.1876, 0.0363], ["S", "2i", 0.2967, 0.8013, 0.3854], ["S", "2i", 0.3008, 0.3029, 0.382]], "relaxed_in": "r²SCAN+rVV10", "starting_structure": "a calculated one from the Open Quantum Materials Database"}, "values": {"band_gap_eV": 0.26, "gap_type": "indirect", "least_direct_gap_eV": 0.31}, "ground_state": {"method": "r²SCAN+rVV10", "program": "dft", "energy_above_hull_meV_per_atom": 76, "band_gap_eV": 0.0, "magnetic_order": "antiferromagnetic", "kind_of_order_is_decided_in_this_method": false}, "notes_on_the_results": {"notes": ["The remaining notes are on the crystal's structure and ground state.", "The crystal's relaxation began in space group C2/m with 9 atoms in the primitive cell, and didn't keep that symmetry.", "The magnetic order is undecided, since the lowest states are too close to rank with confidence.", "Against the structure on which the magnetic orders were first compared, the lowest one's relaxation strains the crystal by up to 1.5% and shifts atoms by up to 0.12 Å.", "The ground state's bands, in r²SCAN+rVV10, touch or overlap only slightly, and that functional can close a real gap."]}, "run_times": {"this_property": ["HSE06 single point with band energies, 4 runs (36 atoms, 18 k-points, spin-polarised): from 2.4 min (bands at 11 k-points) to 3.5 min (bands at 15 k-points) on 32 vCPUs (AMD EPYC), summing to 11 min.", "PBEsol+U single point, 2 runs (36 atoms, 6 k-points, spin-polarised): 22 to 29 s each on 4 vCPUs (AMD EPYC).", "PBEsol+U search for the lowest filling of the orbitals (36 atoms, 6 k-points, spin-polarised, light settings): 6.4 min on 4 vCPUs (AMD EPYC).", "HSE06 single point with band energies (36 atoms, 18 k-points, bands at 11 k-points, spin-polarised): 65 min on 32 vCPUs (AMD EPYC).", "Together these used 41 vCPU-hours."]}}